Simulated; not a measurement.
{"formula": "PtAu(SO4)2", "space_group": "C2/m", "property": "effective masses", "method": {"name": "r²SCAN without spin–orbit coupling or phonons, as the bare bands' conductivity masses, averaged over each edge's carriers at 300 K", "program": "The DFT code and BoltzTraP2 26.3.1"}, "notes": ["A carrier's mass is the harmonic mean over directions.", "The distance to the next band is the least at one k-point, among the states within 0.1 eV of the edge.", "Spin–orbit coupling on its heavy atoms can change the masses markedly.", "The moments are held in their order, which a real crystal may have lost at 300 K. Another order, even of nearly the same energy, can halve or double a heavy mass.", "The remaining notes are on the crystal's structure and ground state.", "With spin–orbit coupling a gap in r²SCAN is usually too narrow, so it needn't be nearer the real one than the gap without.", "The magnetic orders were compared without spin–orbit coupling, which is strong on Pt, and can change which is lowest.", "r²SCAN can choose the wrong magnetic order, or give one to a crystal that really has none."], "caution": "Some of these results are doubtful; see the notes after them.", "structure": {"cell": {"a": 8.718, "b": 5.131, "c": 8.217, "beta": 105.29}, "sites": [["Pt", "2a", 0, 0, 0], ["Au", "2c", 0, 0, 0.5], ["S", "4i", 0.3305, 0, 0.7973], ["O", "4i", 0.2368, 0, 0.6201], ["O", "4i", 0.2453, 0, 0.9262], ["O", "8j", 0.0625, 0.2645, 0.1878]], "relaxed_in": "r²SCAN", "starting_structure": "a calculated one from the Alexandria database"}, "values": {"electron_mass_mₑ": 3.3, "electron_masses_by_direction_mₑ": {"at 3° from a": 1.8, "along b": 3.2, "at 3° from the normal to the ab plane": 19}, "electron_density_of_states_mass_mₑ": 4.5, "effective_density_of_conduction_states_at_300_K_per_cm3": 2.4e+20, "distance_to_the_next_conduction_band_of_its_spin_eV": 1.04, "hole_mass_mₑ": 2.8, "hole_masses_by_direction_mₑ": {"at 17° from the normal to the ab plane": 2.0, "along b": 2.4, "at 17° from a": 6.4}, "hole_density_of_states_mass_mₑ": 4.1, "effective_density_of_valence_states_at_300_K_per_cm3": 2e+20, "distance_to_the_next_valence_band_of_its_spin_eV": 0.02}, "ground_state": {"method": "r²SCAN", "program": "dft", "energy_above_hull_meV_per_atom": 83, "magnetic_order": "antiferromagnetic"}, "notes_on_the_results": {"notes": ["The gap of these bands, 0.71 eV, is well under HSE06's, 1.72, so their edges may be other states than the real ones, or have other shapes.", "The magnetic cell is twice as large as the crystal's primitive cell. That folds the bands, so the next band can be the same one, brought from another wavevector.", "The remaining notes are on the crystal's structure and ground state.", "Without a U, the gap in r²SCAN of a compound with moments on an open d shell can be several times too narrow."], "on_the_method": {"known_error": "We have no test on magnets or on bands as narrow as its electrons', whose masses depend strongly on the functional, and whose real carriers often hop as small polarons."}}, "run_times": {"this_property": ["r²SCAN single point with band energies, 7 runs (24 atoms, 120 k-points, spin-polarised): from 18 s (bands at 7 k-points) to 70 s (bands at 273 k-points) on 16 vCPUs (AMD EPYC), summing to 5.3 min.", "BoltzTraP2, band interpolation and Boltzmann transport (24 atoms, 10 bands, 550 irreducible k-points): 18 s on 4 vCPUs (Intel Xeon).", "Together these used 87 vCPU-minutes."]}}